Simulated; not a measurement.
{"material": "ZnO with Mg on 66.7% of the cation sites, as a (0001) film at +1% biaxial strain", "series": ["ZnO with n Mg on cation sites, in a cell of 48 formula units, as a film at +1% strain: the number n changes", "ZnO with 32 Mg on cation sites, in a cell of 48 formula units, as a film: the strain changes"], "method": "Plane-wave PAW DFT in our DFT code, with static nuclei, in a neutral periodic cell of 48 formula units, Mg32Zn16O48. Structures were searched with the learned potential PET-MAD, which also proposed the steps, and relaxed on r²SCAN+rVV10's forces at the k-point (¼, ¼, ¼). Values in r²SCAN, PBEsol and LDA are each relaxed again in that functional, on its own lattice, and HSE06's are single points on the r²SCAN+rVV10 structures. Energies, gaps and charges are taken on four k-points that include Γ, after a search for lower electronic states, which also tries spin in the main method, and in the others if the gap is narrow. A gap is between the last filled and the first empty level there, a defect's included. The smooth cutoff is centred at 570 eV, or 510 eV in HSE06. The film is a bulk cell with no surfaces, whose plane is held at this strain from the same composition's stress-free wurtzite phase (positive is tensile). Its height is free. The cations are in one fixed quasi-random arrangement. Coordinations are Hoppe's effective ones, with their weighted bond lengths. The dopants' and vacancies' sites aren't searched again in the reversed state, so it can differ in energy. Uniform reversal is a climbing elastic band on which the columns of atoms along c are held in step. The atoms are otherwise free. A barrier is its top over the starting state. That top wasn't tested for a second unstable direction, so a lower way may lie beside it. The polarisation is half the charge that a reversal moves along c, by Berry phases. Those phases, and the images' and the reversed state's energies, are at (¼, ¼, ¼). The steepest slope is the field along c at which the band's own path would run downhill throughout. Nothing is relaxed in a field, so it only estimates the intrinsic coercive field. Real films switch by nuclei and moving walls, at lower fields. The free path holds no atoms, and its barrier depends on the cell's size. It was searched with PET-MAD, on which its way between the saddles rests. The other methods have only the saddle that is highest in the main one.", "known_errors": ["The checks against measurements give mean differences, for r²SCAN+rVV10 unless another method is named. Our marks were set beforehand. A value's is in brackets, and changes between compositions or stresses have to be within 50% of their size, with 80% going the right way.", "The polarisation, against the remanent one of AlScN, AlBN, AlYN, AlGdN, GaScN and ZnMgO films: 7% off on 15 values (mark 10%); the changes are 37% off; 6 of 6 go the right way. This met our marks.", "The steepest slope of a uniform reversal's energy against its polarisation, in stress-free cells, against alloy films' coercive fields: 4.0 times as large on 9 values (mark 50%). This missed our marks. In clamped AlScN it's 6 times. Films switch by nuclei and moving walls.", "That slope's relative changes, against those of coercive fields: the changes are 39% off; 12 of 14 go the right way. This met our marks.", "Barriers have no measured values. Other dopants weren't checked, nor the effects of vacancies.", "VASP's r²SCAN+rVV10 differs by 1% on 6 barriers (of 228 meV per formula unit on average).", "In undoped crystals, on 24 barriers (of 409 meV per formula unit on average), the differences from the RPA are 3% for r²SCAN+rVV10, 4% for r²SCAN, 8% for PBEsol, 4% for LDA and 2% for HSE06.", "The free path is searched twice, the second time harder, and the lower sound one is kept. ", "Our DFT code warns that the Berry phases' mesh is coarse, but 2×2×4 k-points changed 7 polarisations by 0.2% at most.", "Another quasi-random arrangement of the dopants changed 12 uniform barriers by 4% on average, and 19 meV per formula unit at most."], "starting_state": {"r²SCAN+rVV10": {"a_A": 3.29, "c_A": 5.032, "c_over_a": 1.529, "mean_u": 0.3948, "least_and_most_buckling_of_a_column_A": [0.52, 0.54], "volume_per_cation_site_A3": 23.58, "by_element": {"Mg": {"coordination": 4.0, "bond_A": 1.972, "bader_charge_e": 1.73}, "Zn": {"coordination": 4.0, "bond_A": 1.982, "bader_charge_e": 1.27}, "O": {"coordination": 4.0, "bond_A": 1.975, "bader_charge_e": -1.58}}, "mean_stress_in_the_plane_GPa": 1.7}, "gap_eV": {"r²SCAN+rVV10": 2.88, "HSE06": 4.07}}, "uniform_reversal": {"by the layered hexagonal structure": {"motion": "Each buckled layer flattens, and buckles the other way.", "barrier_meV_per_formula_unit": {"r²SCAN+rVV10": 78.5, "r²SCAN": 88.8, "PBEsol": 83.5, "LDA": 78.7, "HSE06": 113.2}, "polarisation_uC_per_cm2": {"r²SCAN+rVV10": 73.0, "r²SCAN": 73.5, "PBEsol": 73.0, "LDA": 74.4}, "steepest_slope_as_a_field_there_and_back_MV_per_cm": {"r²SCAN+rVV10": [12.7, 12.7], "r²SCAN": [13.9, 14.0], "PBEsol": [12.9, 12.9], "LDA": [12.6, 12.6]}, "reversed_state's_energy_meV_per_formula_unit": {"r²SCAN+rVV10": -0.2, "r²SCAN": -0.2, "PBEsol": -0.3, "LDA": -0.3}, "r²SCAN+rVV10": {"anions'_mean_travel_against_the_cations_A": 1.059, "effective_charge_of_an_anion_over_that_travel_e": -2.03, "images": {"charge_switched_uC_per_cm2": [0.0, 5.9, 13.3, 22.6, 34.5, 50.9, 72.8, 94.8, 111.3, 123.3, 132.6, 140.1, 146.0], "energy_meV_per_formula_unit": [0.0, 5.2, 17.9, 35.2, 54.0, 71.0, 78.5, 71.1, 54.1, 35.0, 17.7, 5.0, -0.2], "largest_force_left_eV_per_A": 0.03}}, "top": {"r²SCAN+rVV10": {"a_A": 3.29, "c_A": 4.445, "c_over_a": 1.351, "mean_u": 0.4997, "least_and_most_buckling_of_a_column_A": [0.0, 0.0], "volume_per_cation_site_A3": 20.83, "by_element": {"Mg": {"coordination": 4.2, "bond_A": 1.949, "bader_charge_e": 1.74}, "Zn": {"coordination": 3.8, "bond_A": 1.938, "bader_charge_e": 1.29}, "O": {"coordination": 4.0, "bond_A": 1.946, "bader_charge_e": -1.59}}, "mean_stress_in_the_plane_GPa": -18.4}, "gap_eV": {"r²SCAN+rVV10": 3.0, "HSE06": 4.25}}}}, "lowest_free_path_found": {"search": "PET-MAD relaxed 10 paths, towards 1 reversed state. The one that was kept, by its r²SCAN+rVV10 top, began as the route by the layered hexagonal structure, taken by single columns. It has 15 high summits in PET-MAD, of which r²SCAN+rVV10 refined 2.", "barrier_meV_per_formula_unit": {"r²SCAN+rVV10": 53.0, "r²SCAN": 50.8, "PBEsol": 48.3, "LDA": 52.0, "HSE06": 50.3}, "r²SCAN+rVV10": {"barrier_eV_per_cell": 2.54, "barrier_over_the_lowest_uniform_one": 0.68, "columns_at_the_top": {"under a fifth of the way": 15, "on their way": 1, "over four fifths of the way": 8}}, "top": {"r²SCAN+rVV10": {"a_A": 3.29, "c_A": 5.039, "c_over_a": 1.532, "mean_u": 0.4672, "least_and_most_buckling_of_a_column_A": [-0.54, 0.55], "volume_per_cation_site_A3": 23.61, "by_element": {"Mg": {"coordination": 3.9, "bond_A": 1.961, "bader_charge_e": 1.73}, "Zn": {"coordination": 4.0, "bond_A": 1.972, "bader_charge_e": 1.27}, "O": {"coordination": 3.9, "bond_A": 1.965, "bader_charge_e": -1.58}}, "mean_stress_in_the_plane_GPa": -0.8}, "gap_eV": {"r²SCAN+rVV10": 2.88, "HSE06": 4.06}}}, "changes": {"from": "ZnO with Mg on 66.7% of the cation sites, as a (0001) film at 0% biaxial strain", "the barrier to uniform reversal by the layered hexagonal structure, in meV per formula unit": {"r²SCAN+rVV10": -56.3, "r²SCAN": -55.5, "PBEsol": -52.6, "LDA": -56.6, "HSE06": -56.5, "methods_agree_on_the_sign": "yes"}, "the barrier on the lowest free path found, in meV per formula unit": {"r²SCAN+rVV10": -6.2, "r²SCAN": -5.1, "PBEsol": -5.2, "LDA": -6.1, "HSE06": -2.9, "methods_agree_on_the_sign": "yes"}, "the polarisation that reverses by the layered hexagonal structure, in μC/cm²": {"r²SCAN+rVV10": -5.3, "r²SCAN": -4.9, "PBEsol": -5.2, "LDA": -5.5, "methods_agree_on_the_sign": "yes"}}, "r²SCAN+rVV10_structure_at_the_top_by_the_layered_hexagonal_structure": {"cell_A": [[9.87, 0.0, 0.0], [0.0, 11.396, 0.0], [0.0, 0.0, 8.89]], "fractional_positions": {"Mg": "0.9991 0.0003 0.9727; 0.9992 0.1686 0.2241; 0.1677 0.4158 0.2237; 0.9993 0.9999 0.4750; 0.9990 0.1689 0.7234; 0.0001 0.4992 0.9748; 0.1660 0.7498 0.9738; 0.1655 0.9167 0.2242; 0.9996 0.4994 0.4729; 0.1659 0.7499 0.4739; 0.1655 0.9177 0.7235; 0.3329 0.9993 0.9728; 0.5016 0.2502 0.9745; 0.3340 0.1678 0.2230; 0.5014 0.4162 0.2236; 0.3331 0.0000 0.4749; 0.3337 0.1673 0.7246; 0.5018 0.4160 0.7237; 0.3338 0.5002 0.9746; 0.4996 0.7500 0.9738; 0.3331 0.6659 0.2241; 0.3336 0.4994 0.4730; 0.5005 0.7506 0.4738; 0.3330 0.6658 0.7235; 0.4996 0.9175 0.7250; 0.6671 0.9983 0.9725; 0.6666 0.1658 0.2216; 0.8316 0.4165 0.2247; 0.8352 0.7492 0.9738; 0.6676 0.6674 0.2240; 0.6677 0.5010 0.4713; 0.8338 0.9170 0.7261", "Zn": "0.1675 0.2505 0.9752; 0.1666 0.2515 0.4723; 0.1685 0.4155 0.7240; 0.0010 0.6655 0.2224; 0.0006 0.6663 0.7254; 0.5010 0.2505 0.4728; 0.4990 0.9166 0.2227; 0.8311 0.2504 0.9762; 0.6660 0.9977 0.4747; 0.8321 0.2509 0.4709; 0.6660 0.1659 0.7251; 0.8315 0.4167 0.7229; 0.6663 0.5018 0.9758; 0.8342 0.9166 0.2219; 0.8340 0.7491 0.4739; 0.6671 0.6674 0.7237", "O": "0.9995 0.0015 0.2251; 0.1669 0.2486 0.2246; 0.9995 0.1663 0.4752; 0.1669 0.4185 0.4642; 0.0005 0.0020 0.7224; 0.1669 0.2501 0.7226; 0.9995 0.1671 0.9720; 0.1674 0.4175 0.9831; 0.9997 0.4989 0.2234; 0.1677 0.7503 0.2247; 0.9999 0.6660 0.4760; 0.1660 0.9168 0.4719; 0.0004 0.4975 0.7239; 0.1680 0.7512 0.7227; 0.0017 0.6649 0.9716; 0.1657 0.9167 0.9755; 0.3327 0.0005 0.2250; 0.4997 0.2506 0.2137; 0.3348 0.1667 0.4744; 0.5001 0.4163 0.4767; 0.3315 0.0007 0.7225; 0.5006 0.2499 0.7334; 0.3342 0.1657 0.9729; 0.5008 0.4179 0.9703; 0.3355 0.4999 0.2236; 0.4986 0.7505 0.2243; 0.3335 0.6664 0.4745; 0.4990 0.9167 0.4843; 0.3344 0.4993 0.7236; 0.4999 0.7489 0.7230; 0.3329 0.6667 0.9728; 0.4986 0.9160 0.9631; 0.6665 0.9975 0.2151; 0.8331 0.2499 0.2242; 0.6654 0.1643 0.4622; 0.8339 0.4172 0.4660; 0.6668 0.0006 0.7318; 0.8312 0.2507 0.7226; 0.6666 0.1649 0.9840; 0.8321 0.4181 0.9812; 0.6654 0.5005 0.2345; 0.8352 0.7510 0.2139; 0.6670 0.6686 0.4627; 0.8333 0.9159 0.4843; 0.6668 0.5015 0.7121; 0.8328 0.7492 0.7335; 0.6661 0.6674 0.9846; 0.8347 0.9162 0.9635"}}, "run_times": ["one route's r²SCAN+rVV10 relaxations and elastic bands in our DFT code, with starts and steps from PET-MAD (96 atoms): 1,463 s on 8 vCPUs (Intel Xeon).", "a search for paths with PET-MAD, and its r²SCAN+rVV10 saddles in our DFT code, 2 runs (96 atoms): 3,518 to 8,675 s each on 8 vCPUs (Intel Xeon).", "r²SCAN+rVV10 single points in our DFT code, with a search for lower electronic states and Bader charges (96 atoms): 779 s on 8 vCPUs (Intel Xeon).", "the phases, bands and saddle relaxed again in r²SCAN, in our DFT code, with steps from PET-MAD (96 atoms): 681 s on 8 vCPUs (Intel Xeon).", "r²SCAN single points in our DFT code, with a search for lower electronic states (96 atoms): 78 s on 8 vCPUs (AMD EPYC).", "the phases, bands and saddle relaxed again in PBEsol, in our DFT code, with steps from PET-MAD (96 atoms): 515 s on 8 vCPUs (Intel Xeon).", "PBEsol single points in our DFT code, with a search for lower electronic states (96 atoms): 245 s on 8 vCPUs (Intel Xeon).", "the phases, bands and saddle relaxed again in LDA, in our DFT code, with steps from PET-MAD (96 atoms): 491 s on 8 vCPUs (Intel Xeon).", "LDA single points in our DFT code, with a search for lower electronic states (96 atoms): 63 s on 8 vCPUs (Intel Xeon).", "HSE06 single points in our DFT code, with a search for lower electronic states (96 atoms): 903 s on 16 vCPUs (Intel Xeon).", "r²SCAN+rVV10 single points in our DFT code, with a search for lower electronic states and Berry phases (96 atoms): 349 s on 8 vCPUs (Intel Xeon).", "r²SCAN single points in our DFT code, with a search for lower electronic states and Berry phases (96 atoms): 339 s on 8 vCPUs (Intel Xeon).", "PBEsol single points in our DFT code, with a search for lower electronic states and Berry phases (96 atoms): 134 s on 8 vCPUs (Intel Xeon).", "LDA single points in our DFT code, with a search for lower electronic states and Berry phases (96 atoms): 227 s on 8 vCPUs (Intel Xeon)."]}